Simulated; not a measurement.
{"formula": "Nb4Ni2N", "space_group": "Fd-3m", "property": "optical response and colour of a metal", "method": {"name": "r²SCAN", "program": "dft", "known_error": "In our tests on 21 metals, its reflectance near 633 nm missed the measured one by 4 percentage points in the median, but by 19 to 28 in copper, TiN and AuAl₂, and in an earlier test by 38 in VN."}, "notes": ["The spectrum is that of independent particles, without local fields or spin–orbit coupling. The free electrons' damping isn't calculated, but taken as 0.1 eV. The transitions between bands are smeared by 0.1 eV, and their lifetimes, which would smooth peaks and dips, are left out.", "A reflectance is a flat surface's at normal incidence, and the colour is that of its mirror reflection in daylight. They and ε are means over polarisations. The film is free-standing and has that mean ε, and the sunlight is AM1.5G. The sphere is far smaller than the wavelength, and a value for a range is a mean over photon energy. The dip is the lowest clear local minimum from 390 to 750 nm, and its place is only rough.", "The lowest plasmon is taken as the first energy at which ε₁ rises through zero with an ε₂ under 2, or under 5 if that zero is sharp. The strongest peak of energy loss can lie far higher. Over 8 eV ε₁ often grazes zero, so the plasmon can be many eV wide, and another zero could have counted. Its energy hasn't been tested against measurement."], "structure": {"origin_choice": 2, "cell": {"a": 11.586}, "sites": [["Nb", "16c", 0, 0, 0], ["Nb", "48f", 0.4423, 0.125, 0.125], ["Ni", "32e", 0.2042, 0.2042, 0.2042], ["N", "16d", 0.5, 0.5, 0.5]], "relaxed_in": "r²SCAN", "starting_structure": "a calculated one from the Materials Cloud three-dimensional crystals database, as copied in the data set Massive Atomic Diversity"}, "values": {"unscreened_plasma_energy_of_free_electrons_eV": 2.03, "lowest_plasmon_eV": 19.52, "interband_onset_eV": null, "reflectance_percent": {"450 nm": 51, "550 nm": 54, "633 nm": 55, "650 nm": 56}, "permittivity_at_633_nm": {"ε1": 3.7, "ε2": 25}, "dip_in_reflectance": {"wavelength_nm": 450, "reflectance_percent": 51}, "interband_ε2": {"0.5 eV": 72, "0.75 eV": 61, "1 eV": 50, "1.25 eV": 39, "1.5 eV": 32, "2 eV": 25, "3 eV": 22, "5 eV": 11}, "colour_CIELAB": {"L*": 78, "a*": 1, "b*": 2, "C*": 2}, "sunlight_absorbed_by_an_opaque_piece_percent": 41, "daylight_through_a_10_nm_film_percent": 18, "absorption_of_a_small_sphere_in_water_um2_per_um3": {"400 to 700 nm": 10, "700 to 1350 nm": 3.8}, "mean_interband_ε2_from_800_to_2500_nm": 48}, "ground_state": {"method": "r²SCAN", "program": "dft", "energy_above_hull_meV_per_atom": 0, "magnetic_order": "none"}, "notes_on_the_results": {"notes": ["The mean ε₁ first rises through zero at 0.12 eV, but with an ε₂ of 262 that is too damped to count as a plasmon. The lowest zero that is sharp, or has little loss, is the plasmon at 19.52 eV.", "The mean ε₂ of the transitions between bands is already over 1 at 0.3 eV, the lowest energy that is looked at, so no onset is given. A clear window, in which it stays under 1 just above the plasmon, is looked for only where the plasmon lies under 5 eV.", "The absorption of a small sphere of it in water has no strong, clear peak between 0.5 and 5 eV, but rises to 47 μm² per μm³ by 5 eV. The sphere's plasmon needs ε₁ near −3.5 and a small ε₂."]}, "run_times": {"this_property": ["r²SCAN single point with independent-particle optics (28 atoms, 6×6×6 k-mesh, 240 empty bands): 15 min on 16 vCPUs (AMD EPYC)."]}}